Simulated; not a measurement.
{"series": "Ions by the loss of Cl from NHₙCl, in the gas", "what_changes": "the number of H ligands, n", "about": "These values are gathered from the members' own records, and the series may have further members that aren't given here. A pair of members is compared in the methods that have both. The methods disagree on it if two put it in opposite orders, each by more than any stated margin, and it's otherwise too close to tell if one is within that margin. Signs are counted likewise. A percentage is null where the mean size is within the margin. Agreement between methods doesn't show that they're right.", "quantities": [{"quantity": "the threshold at 0 K of dissociative attachment, with the electron on what is lost, in eV", "methods_and_checks": ["A threshold is the least energy that an electron has to bring for the parts at rest, with no barrier or resonance calculated, and a negative one means that the step gives out energy. Single points in PySCF, in a triple-zeta basis with diffuse functions (quadruple zeta for CCSD(T)), on ωB97X-D3(BJ) structures, with a shared spin–orbit shift and, unless the value is vertical, zero-point energy. A member may never have been made. Each ion has the lowest form that any start reached. Other isomers weren't searched for, and may lie lower. Thresholds of attachment aren't checked against measurements."], "members": [{"member": "e⁻ + NCl → N + Cl⁻", "ωB97M-V": -0.75, "PBE0-D3(BJ)": -0.52, "r²SCAN-D4": -0.55, "B2GP-PLYP-D3(BJ)": -0.86, "CCSD(T)": -0.91}, {"member": "e⁻ + NHCl → NH + Cl⁻", "ωB97M-V": -0.9, "PBE0-D3(BJ)": -0.77, "r²SCAN-D4": -0.8, "B2GP-PLYP-D3(BJ)": -0.99, "CCSD(T)": -0.95}, {"member": "e⁻ + NH2Cl → NH2 + Cl⁻", "ωB97M-V": -0.97, "PBE0-D3(BJ)": -0.96, "r²SCAN-D4": -1.12, "B2GP-PLYP-D3(BJ)": -1.07, "CCSD(T)": -1.01}], "agreement": {"margin": 0.05, "all methods": {"on_each_member's_sign": {"agree": 3, "disagree": 0}, "on_each_pair's_order": {"agree": 2, "disagree": 0, "too_close_to_tell": 1}}, "PBE0-D3(BJ) against ωB97M-V": {"on_each_member's_sign": {"agree": 3, "disagree": 0}, "on_each_pair's_order": {"agree": 3, "disagree": 0}, "mean_difference": 0.123, "mean_absolute_difference_as_percent_of_the_mean_size": 14.1, "mean_absolute_difference_in_changes_between_members_as_percent_of_their_mean_size": 100.0}, "r²SCAN-D4 against ωB97M-V": {"on_each_member's_sign": {"agree": 3, "disagree": 0}, "on_each_pair's_order": {"agree": 3, "disagree": 0}, "mean_difference": 0.05, "mean_absolute_difference_as_percent_of_the_mean_size": 17.2, "mean_absolute_difference_in_changes_between_members_as_percent_of_their_mean_size": 159.1}, "B2GP-PLYP-D3(BJ) against ωB97M-V": {"on_each_member's_sign": {"agree": 3, "disagree": 0}, "on_each_pair's_order": {"agree": 3, "disagree": 0}, "mean_difference": -0.1, "mean_absolute_difference_as_percent_of_the_mean_size": 11.5, "mean_absolute_difference_in_changes_between_members_as_percent_of_their_mean_size": 9.1}, "CCSD(T) against ωB97M-V": {"on_each_member's_sign": {"agree": 3, "disagree": 0}, "on_each_pair's_order": {"agree": 2, "disagree": 0, "too_close_to_tell": 1}, "mean_difference": -0.0833, "mean_absolute_difference_as_percent_of_the_mean_size": 9.5, "mean_absolute_difference_in_changes_between_members_as_percent_of_their_mean_size": 54.5}}}, {"quantity": "the threshold at 0 K of dissociative ionisation, in eV", "methods_and_checks": ["A threshold is the least energy that an electron has to bring for the parts at rest, with no barrier or resonance calculated, and a negative one means that the step gives out energy. Single points in PySCF, in a triple-zeta basis with diffuse functions (quadruple zeta for CCSD(T)), on ωB97X-D3(BJ) structures, with a shared spin–orbit shift and, unless the value is vertical, zero-point energy. A member may never have been made. Each ion has the lowest form that any start reached. Other isomers weren't searched for, and may lie lower. The check that follows covers only the members that are marked as within it. On 16 measured thresholds of dissociative ionisation (of halomethanes, three hydrides and three carbonyls), ωB97M-V is off by a mean of 0.25 eV (2.1%), which passes the limit of 3% that was set beforehand, as do its trends."], "members": [{"member": "e⁻ + NCl → N⁺ + Cl + 2 e⁻", "ωB97M-V": 17.36, "PBE0-D3(BJ)": 17.7, "r²SCAN-D4": 17.82, "B2GP-PLYP-D3(BJ)": 17.15, "CCSD(T)": 17.11}, {"member": "e⁻ + NHCl → NH⁺ + Cl + 2 e⁻", "note": "The methods disagree on the spin of NH⁺: the quartet is lower in PBE0-D3(BJ) and r²SCAN-D4, by up to 0.21 eV. The relaxed NH⁺ is taken as the doublet in every method. In the reference determinant of CCSD(T), NH⁺ is a mixture of spins (⟨S²⟩ is 1.07, against 0.75 for a pure doublet), which makes CCSD(T) less sure.", "ωB97M-V": 16.13, "PBE0-D3(BJ)": 16.45, "r²SCAN-D4": 16.4, "B2GP-PLYP-D3(BJ)": 16.04, "CCSD(T)": 16.06}, {"member": "e⁻ + NH2Cl → NH2⁺ + Cl + 2 e⁻", "ωB97M-V": 13.72, "PBE0-D3(BJ)": 13.66, "r²SCAN-D4": 13.53, "B2GP-PLYP-D3(BJ)": 13.52, "CCSD(T)": 13.64}], "agreement": {"margin": 0.05, "all methods": {"on_each_member's_sign": {"agree": 3, "disagree": 0}, "on_each_pair's_order": {"agree": 3, "disagree": 0}}, "PBE0-D3(BJ) against ωB97M-V": {"on_each_member's_sign": {"agree": 3, "disagree": 0}, "on_each_pair's_order": {"agree": 3, "disagree": 0}, "mean_difference": 0.2, "mean_absolute_difference_as_percent_of_the_mean_size": 1.5, "mean_absolute_difference_in_changes_between_members_as_percent_of_their_mean_size": 11.0}, "r²SCAN-D4 against ωB97M-V": {"on_each_member's_sign": {"agree": 3, "disagree": 0}, "on_each_pair's_order": {"agree": 3, "disagree": 0}, "mean_difference": 0.18, "mean_absolute_difference_as_percent_of_the_mean_size": 1.9, "mean_absolute_difference_in_changes_between_members_as_percent_of_their_mean_size": 17.9}, "B2GP-PLYP-D3(BJ) against ωB97M-V": {"on_each_member's_sign": {"agree": 3, "disagree": 0}, "on_each_pair's_order": {"agree": 3, "disagree": 0}, "mean_difference": -0.167, "mean_absolute_difference_as_percent_of_the_mean_size": 1.1, "mean_absolute_difference_in_changes_between_members_as_percent_of_their_mean_size": 3.3}, "CCSD(T) against ωB97M-V": {"on_each_member's_sign": {"agree": 3, "disagree": 0}, "on_each_pair's_order": {"agree": 3, "disagree": 0}, "mean_difference": -0.133, "mean_absolute_difference_as_percent_of_the_mean_size": 0.8, "mean_absolute_difference_in_changes_between_members_as_percent_of_their_mean_size": 4.9}}}, {"quantity": "the threshold at 0 K of dissociative attachment, with the electron on what remains, in eV", "methods_and_checks": ["A threshold is the least energy that an electron has to bring for the parts at rest, with no barrier or resonance calculated, and a negative one means that the step gives out energy. Single points in PySCF, in a triple-zeta basis with diffuse functions (quadruple zeta for CCSD(T)), on ωB97X-D3(BJ) structures, with a shared spin–orbit shift and, unless the value is vertical, zero-point energy. A member may never have been made. Each ion has the lowest form that any start reached. Other isomers weren't searched for, and may lie lower. Thresholds of attachment aren't checked against measurements."], "members": [{"member": "e⁻ + NHCl → NH⁻ + Cl", "ωB97M-V": 2.38, "PBE0-D3(BJ)": 2.52, "r²SCAN-D4": 2.47, "B2GP-PLYP-D3(BJ)": 2.28, "CCSD(T)": 2.26}, {"member": "e⁻ + NH2Cl → NH2⁻ + Cl", "ωB97M-V": 1.94, "PBE0-D3(BJ)": 2.02, "r²SCAN-D4": 1.92, "B2GP-PLYP-D3(BJ)": 1.79, "CCSD(T)": 1.79}], "agreement": {"margin": 0.05, "all methods": {"on_each_member's_sign": {"agree": 2, "disagree": 0}, "on_each_pair's_order": {"agree": 1, "disagree": 0}}, "PBE0-D3(BJ) against ωB97M-V": {"on_each_member's_sign": {"agree": 2, "disagree": 0}, "on_each_pair's_order": {"agree": 1, "disagree": 0}, "mean_difference": 0.11, "mean_absolute_difference_as_percent_of_the_mean_size": 5.1, "mean_absolute_difference_in_changes_between_members_as_percent_of_their_mean_size": 13.6}, "r²SCAN-D4 against ωB97M-V": {"on_each_member's_sign": {"agree": 2, "disagree": 0}, "on_each_pair's_order": {"agree": 1, "disagree": 0}, "mean_difference": 0.035, "mean_absolute_difference_as_percent_of_the_mean_size": 2.5, "mean_absolute_difference_in_changes_between_members_as_percent_of_their_mean_size": 25.0}, "B2GP-PLYP-D3(BJ) against ωB97M-V": {"on_each_member's_sign": {"agree": 2, "disagree": 0}, "on_each_pair's_order": {"agree": 1, "disagree": 0}, "mean_difference": -0.125, "mean_absolute_difference_as_percent_of_the_mean_size": 5.8, "mean_absolute_difference_in_changes_between_members_as_percent_of_their_mean_size": 11.4}, "CCSD(T) against ωB97M-V": {"on_each_member's_sign": {"agree": 2, "disagree": 0}, "on_each_pair's_order": {"agree": 1, "disagree": 0}, "mean_difference": -0.135, "mean_absolute_difference_as_percent_of_the_mean_size": 6.2, "mean_absolute_difference_in_changes_between_members_as_percent_of_their_mean_size": 6.8}}}]}